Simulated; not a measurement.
{"formula": "ZrCoIrAl", "space_group": "F-43m", "property": "plasma frequency and Fermi velocity", "method": {"name": "r²SCAN", "program": "The DFT code and BoltzTraP2 26.3.1", "known_error": "In our tests on 28 metals, its plasma frequencies missed the measured ones by 13% in the median and were mostly too high, most of all in the magnets Fe and FeSn, at 1.7 and 2.6 times the measured."}, "notes": ["BoltzTraP2 interpolated the bands from 168 irreducible k-points. The sums over the Fermi surface are at 300 K, without spin–orbit coupling, averaged over magnetic domains. The plasma frequency is Drude's, unscreened. All electrons are taken to have one mean free path λ, which isn't calculated. Correlations that make electrons heavier are left out.", "These are the figures of the magnetic order that is given, and can change much with that order.", "The remaining notes are on the crystal's structure and ground state.", "r²SCAN can give a metal moments that are too large, or that the real one lacks, and can choose the wrong order."], "values": {"plasma_frequency_eV": 3.27, "rms_fermi_velocity_1e5_m_per_s": 4.63, "resistivity_times_mean_free_path_1e-16_ohm_m2": 22.3}, "structure": {"cell": {"a": 6.231}, "sites": [["Zr", "4a", 0, 0, 0], ["Co", "4c", 0.25, 0.25, 0.25], ["Ir", "4d", 0.75, 0.75, 0.75], ["Al", "4b", 0.5, 0.5, 0.5]], "relaxed_in": "r²SCAN", "starting_structure": "a calculated one from the Open Quantum Materials Database"}, "ground_state": {"method": "r²SCAN", "program": "dft", "energy_above_hull_meV_per_atom": 0, "magnetic_order": "antiferromagnetic"}, "notes_on_the_results": {"notes": ["On their own k-mesh, these sums have 0.29 states per eV and atom at the Fermi level."]}, "run_times": {"this_property": ["r²SCAN single point with band energies, 3 runs (8 atoms, 720 k-points, spin-polarised): from 14 s (bands at 75 k-points) to 22 s (bands at 320 k-points) on 16 vCPUs (AMD EPYC), summing to 58 s.", "BoltzTraP2, band interpolation and Boltzmann transport, 2 runs (8 atoms, 8 bands): 4 s (168 irreducible k-points) and 5 s (75 irreducible k-points) on 4 vCPUs (Intel Xeon).", "Together these used 16 vCPU-minutes."]}}